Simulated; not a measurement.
{"formula": "BaCuV2O7", "space_group": "Pnma", "property": "band gap", "method": {"name": "HSE06, without phonons or spin–orbit coupling", "program": "dft", "known_error": "In our tests on nine magnetic oxides of copper, HSE06's gap was always wider than the measured one, by 1.4 eV on average."}, "notes": ["The least direct gap is taken within one spin.", "Excitations within a partly filled d shell can absorb light far below this gap.", "Coordinates of k are in the reciprocal axes of the conventional cell.", "The remaining notes are on the crystal's structure and ground state.", "r²SCAN can choose the wrong magnetic order, or give one to a crystal that really has none."], "caution": "The crystal's structure or ground state is in some doubt; see the notes after the results.", "structure": {"cell": {"a": 15.068, "b": 5.494, "c": 7.483}, "sites": [["Ba", "4c", 0.2009, 0.25, 0.1171], ["Cu", "4c", 0.1328, 0.25, 0.6143], ["V", "4c", 0.3941, 0.25, 0.8568], ["V", "4c", 0.4097, 0.25, 0.3862], ["O", "4c", 0.0174, 0.25, 0.1396], ["O", "4c", 0.374, 0.25, 0.6185], ["O", "4c", 0.4965, 0.25, 0.9192], ["O", "8d", 0.142, 0.4995, 0.7976], ["O", "8d", 0.1622, 0.4996, 0.4372]], "relaxed_in": "r²SCAN", "starting_structure": "a measured one from the Crystallography Open Database"}, "values": {"band_gap_eV": 3.67, "gap_type": "between opposite spins", "valence_top_at": "zone-boundary point k = (0, 0, 0.5)", "conduction_bottom_at": "Γ", "least_direct_gap_eV": 3.97, "least_direct_gap_at": "Γ", "sizes_of_the_largest_moments_within_atomic_spheres_μB": {"Cu": 0.77}}, "ground_state": {"method": "r²SCAN", "program": "dft", "energy_above_hull_meV_per_atom": 0, "band_gap_eV": 1.4, "magnetic_order": "ferromagnetic", "kind_of_order_is_decided_in_this_method": false}, "notes_on_the_results": {"notes": ["The valence top is in the majority spin, and the conduction bottom in the other.", "The remaining notes are on the crystal's structure and ground state.", "The magnetic order is undecided, since the lowest states are too close to rank with confidence."]}, "run_times": {"this_property": ["HSE06 single point with band energies (44 atoms, 18 k-points, bands at 9 k-points, spin-polarised): 2.8 min on 32 vCPUs (AMD EPYC)."]}}